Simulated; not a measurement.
{"formula": "ZrTaAg", "space_group": "P4/nmm", "property": "plasma frequency and Fermi velocity", "method": {"name": "r²SCAN", "program": "The DFT code and BoltzTraP2 26.3.1", "known_error": "In our tests on 28 metals, its plasma frequencies missed the measured ones by 13% in the median and were mostly too high, most of all in the magnets Fe and FeSn, at 1.7 and 2.6 times the measured."}, "notes": ["BoltzTraP2 interpolated the bands from 180 irreducible k-points. The sums over the Fermi surface are at 300 K, without spin–orbit coupling. The plasma frequency is Drude's, unscreened. All electrons are taken to have one mean free path λ, which isn't calculated. Correlations that make electrons heavier are left out."], "structure": {"origin_choice": 2, "cell": {"a": 3.422, "c": 9.835}, "sites": [["Zr", "2c", 0.25, 0.25, 0.2463], ["Ta", "2c", 0.25, 0.25, 0.5757], ["Ag", "2c", 0.25, 0.25, 0.9241]], "relaxed_in": "r²SCAN", "starting_structure": "a calculated one from the Alexandria database"}, "values": {"plasma_frequency_eV": 4.69, "rms_fermi_velocity_1e5_m_per_s": 4.37, "resistivity_times_mean_free_path_1e-16_ohm_m2": 10.2, "lowest_plasma_frequency_eV": 3.94, "highest_plasma_frequency_eV": 5.02, "resistivity_times_mean_free_path_along_best_axis_1e-16_ohm_m2": 8.66, "resistivity_times_mean_free_path_along_worst_axis_1e-16_ohm_m2": 16.1}, "ground_state": {"method": "r²SCAN", "program": "dft", "energy_above_hull_meV_per_atom": 39, "magnetic_order": "none"}, "notes_on_the_results": {"notes": ["The plasma frequency is 5.02 eV in the ab plane and 3.94 along c, with a root mean square of 4.69. On their own k-mesh, these sums have 0.84 states per eV and atom at the Fermi level.", "The resistivity times λ is 8.66 × 10⁻¹⁶ Ω m² in the ab plane and 16.1 along c, with a harmonic mean of 10.2."]}, "run_times": {"this_property": ["r²SCAN single point with band energies, 2 runs (6 atoms, 384 k-points): 14 s (bands at 72 k-points) and 16 s (bands at 180 k-points) on 4 vCPUs (AMD EPYC).", "r²SCAN single point with band energies (6 atoms, 384 k-points, bands at 320 k-points): 8 s on 16 vCPUs (AMD EPYC).", "BoltzTraP2, band interpolation and Boltzmann transport, 2 runs (6 atoms, 5 bands): 4 s (72 irreducible k-points) and 5 s (180 irreducible k-points) on 4 vCPUs (AMD EPYC).", "Together these used 4.7 vCPU-minutes."]}}